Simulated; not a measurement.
{"formula": "YCo6Sn6", "space_group": "P6/mmm", "property": "magnetic ground state among collinear orders", "method": {"name": "r²SCAN", "program": "dft", "known_error": "On metals of V to Ni other than oxides and halides in our tests, it told rightly whether a magnet has a net moment or is an antiferromagnet in 82 of 96, made strong magnets' net moments 14% too large on average, and gave moments to 13 of 22 that have no magnetic order. Its competing phases and elements may have used any of our builds. Put on one zero, their energies agreed within 0.13 meV per atom in nine of ten, but about one magnetic run in fifty ended in another state."}, "notes": ["The moments are spins alone, and a site's is that within a sphere whose radius is about 0.4 of its atom's shortest bond.", "The values with spin–orbit coupling rest on a further run, with no atom moved and the spins started along c. All the others leave it out.", "r²SCAN puts the magnetic metals Cr, Fe and Co too low in energy beside many of their compounds, so one that has been made can seem unstable, most of all where that element is among its competing phases. r²SCAN puts grey tin, the reference for Sn, about 0.1 eV per atom too far below white tin, the metal (against the real difference in Mehl et al., arXiv:2010.07168). So a metal's formation energy can be about 0.1 eV too high for each Sn atom, as our fit to measured intermetallics also finds, with a wide scatter. That changes its energy above the hull only where elemental Sn is a competing phase.", "Plain r²SCAN's moments in the antiferromagnetic metals that we tested were about right where the measured ones are large, but 1 to 2 μB too high where those are about 2 μB or less. Plain r²SCAN also gives moments, small or large, to many metals that have no magnetic order."], "caution": "Some of these results are doubtful; see the notes after them.", "structure": {"cell": {"a": 5.396, "c": 8.644}, "sites": [["Y", "1a", 0, 0, 0], ["Co", "6i", 0.5, 0, 0.2474], ["Sn", "2c", "1/3", "2/3", 0], ["Sn", "2d", "1/3", "2/3", 0.5], ["Sn", "2e", 0, 0, 0.337]], "relaxed_in": "r²SCAN", "starting_structure": "a guess, made by putting other elements into another crystal's structure, and relaxing or resizing it with learned potentials"}, "values": {"magnetic_order": "antiferromagnetic", "kind_of_order_is_decided_in_this_method": true, "net_moment_μB_per_formula_unit": 0.0, "site_moments_μB": {"Co": [1.43, -1.43]}, "with_spin_orbit": {"sizes_of_spin_moments_μB": {"Co": 1.41}}, "without_it_on_the_same_k_points": {"sizes_of_spin_moments_μB": {"Co": 1.41}}, "list_of_orders": [{"order": "the ground state's order (spins opposed in none of the Co–Co pairs at 2.70 Å, all at 4.27 Å and all at 4.36 Å)", "energy_meV_per_magnetic_atom": -30}, {"order": "spins opposed in none of the Co–Co pairs at 2.70 Å, none at 4.27 Å and all at 4.36 Å", "energy_meV_per_magnetic_atom": -23}, {"order": "spins opposed in 2/3 of the Co–Co pairs at 2.70 Å, all at 4.27 Å and all at 4.36 Å", "energy_meV_per_magnetic_atom": -17.5}, {"order": "spins opposed in 1/3 of the Co–Co pairs at 2.70 Å, 2/3 at 4.27 Å and 2/3 at 4.36 Å", "energy_meV_per_magnetic_atom": -13.7}, {"order": "parallel spins", "energy_meV_per_magnetic_atom": 0}]}, "ground_state": {"method": "r²SCAN", "program": "dft", "energy_above_hull_meV_per_atom": 113}, "notes_on_the_results": {"notes": ["By their coarse meshes of k-points, the list's energies can be several meV off.", "Spins are parallel out to 2.70 Å, and opposed in all of the Co–Co pairs at 4.28 Å and in all at 4.37 Å. The spins form alternating (001) layers, 4.4 Å apart.", "This is the lowest state found from 14 collinear starts. The list's distances and energies, per Co, are from rougher runs with fewer k-points, on the structure relaxed from parallel spins. With the two compared states relaxed and with the full k-points, this state lies 30 meV per Co below parallel spins. The list leaves out further states, from −13.0 up."]}}